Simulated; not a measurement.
{"formula": "LuCoC", "space_group": "P4_2/mmc", "property": "orbital make-up of the electronic states", "method": {"name": "r²SCAN, with Löwdin's projections of the states", "program": "our DFT code", "known_error": "In our tests on 61 crystals, our DFT code and VASP agreed within 0.05 eV on a centre and 1 point on a share nine times in ten, but another choice of orbitals often changes a share by 10 to 60% of itself, and typically moves a centre by 0.1 eV, or by 0.3 for an early metal's d and 0.7 for a metal's p."}, "notes": ["Our DFT code projects the states on free atoms' orbitals, made orthogonal by Löwdin's method, and our own script averages over energy, so counts and shares are approximate.", "A shell's centre is the mean energy of the middle 80% of its filled states, over all its element's atoms, and its marks are the means around their 10% and 90% points. Its count includes its share of the bonds, so a formally empty shell has one too.", "Energies are from the Fermi level, and states are counted down to −12 eV, or −17 for Lu 5d and C 2p. A shell may have gaps between its marks, so its centre is a mean and needn't be a level. Weight in a distant band can pull a mark far out, and the centre too.", "Densities of states are of both spins, and are converged to about 5%, except beside narrow peaks and in dips. Those at the Fermi level are averaged over about 0.1 eV, so beside a steep edge they take in its tail.", "The rest of the states lies in shells that aren't named, such as most elements' outer s, or in no orbital, as between the atoms. Most metals' empty p shells aren't projected on, so their neighbours' counts and shares take in part of that weight.", "The d shell of Lu is wide enough to take in part of the neighbours' states, so its weight in the filled states and at the Fermi level can be too high.", "r²SCAN puts Lu's filled 4f levels too high, so their centre is too shallow.", "These states are calculated without spin–orbit coupling, which would split Lu 4f.", "The remaining notes are on the crystal's structure and ground state.", "r²SCAN can give a metal moments that are too large, or that the real one lacks, and can choose the wrong order."], "structure": {"cell": {"a": 3.598, "c": 6.606}, "sites": [["Lu", "2e", 0, 0, 0.25], ["Co", "2b", 0.5, 0.5, 0], ["C", "2c", 0, 0.5, 0]], "relaxed_in": "r²SCAN", "starting_structure": "a calculated one from the Materials Project"}, "values": {"filled_shells": {"Lu 5d": {"electrons_per_atom": 2.2, "centre_eV": null, "lower_mark_eV": null, "upper_mark_eV": -0.8}, "Lu 4f": {"electrons_per_atom": 14.0, "centre_eV": -4.4, "lower_mark_eV": -4.5, "upper_mark_eV": -4.3}, "Co 3d": {"electrons_per_atom": 7.6, "centre_eV": -2.6, "lower_mark_eV": -4.9, "upper_mark_eV": -1.0}, "C 2p": {"electrons_per_atom": 3.5, "centre_eV": -3.67, "lower_mark_eV": -5.6, "upper_mark_eV": -1.4}}, "states_at_the_fermi_level_per_eV_per_atom": 0.34, "mean_states_per_eV_per_atom_in_ranges_from_the_fermi_level": {"−1.5 to 0 eV": 0.55, "−0.3 to 0 eV": 0.35, "0 to 0.3 eV": 0.41, "0 to 1.5 eV": 0.53}, "shares_at_the_fermi_level_percent": {"Co 3d": 74, "Lu 5d": 11, "C 2p": 11, "the rest": 4}, "states_at_the_fermi_level_per_eV_per_atom_of_its_element": {"Lu 5d": 0.11, "Lu 4f": 0.003, "Co 3d": 0.75, "C 2p": 0.11}}, "ground_state": {"method": "r²SCAN", "program": "our DFT code", "energy_above_hull_meV_per_atom": 0, "magnetic_order": "antiferromagnetic"}, "notes_on_the_results": {"notes": ["Part of Lu 5d lies far down, among the s bands, which pull its lower mark down to −9.6 eV, and can pull its centre too, which comes out at −3.23 eV, so neither is given as a value.", "Within 1.5 eV of the Fermi level the density of states, per eV and atom and averaged over about 0.1 eV, is highest (1.11) at the lower end of that range. Within 1.5 eV of the Fermi level it is lowest (0.25) at −0.30 eV."]}, "run_times": {"this_property": ["Our DFT code, r²SCAN single point with density of states (24 atoms, 6×6×6 k-mesh, 11×11×11 k-mesh for the density of states, spin-polarised): 2.0 min on 16 vCPUs (AMD EPYC)."]}}